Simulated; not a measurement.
{"formula": "LiPbGaF6", "space_group": "P312", "property": "effective masses", "method": {"name": "r²SCAN without spin–orbit coupling or phonons, as the bare bands' conductivity masses, averaged over each edge's carriers at 300 K", "program": "The DFT code and BoltzTraP2 26.3.1", "known_error": "Without spin–orbit coupling, masses in compounds of Tl, Pb, Bi, Po or At can be far off, and in our tests on two lead chalcogenides were about four times the measured ones or more."}, "notes": ["A carrier's mass is the harmonic mean over directions.", "The distance to the next band is the least at one k-point, among the states within 0.1 eV of the edge.", "Spin–orbit coupling on its heavy atoms can change the masses markedly.", "Coordinates of k are in the reciprocal axes of the conventional cell.", "The remaining notes are on the crystal's structure and ground state.", "Without spin–orbit coupling, the gap in r²SCAN of a halide of Tl or Pb is typically about 10% too narrow.", "With spin–orbit coupling a gap in r²SCAN is usually too narrow, so it needn't be nearer the real one than the gap without."], "values": {"electron_mass_mₑ": 0.8, "electron_masses_by_direction_mₑ": {"in the ab plane": 0.84, "along c": 0.75}, "electron_density_of_states_mass_mₑ": 0.95, "effective_density_of_conduction_states_at_300_K_per_cm3": 2.3e+19, "conduction_bottom_at": "A", "distance_to_the_next_conduction_band_eV": 1.17, "hole_mass_mₑ": 1.2, "hole_masses_by_direction_mₑ": {"in the ab plane": 1.5, "along c": 0.85}, "hole_density_of_states_mass_mₑ": 1.9, "effective_density_of_valence_states_at_300_K_per_cm3": 6.5e+19, "valence_top_at": "near k = (0.33, 0.33, 0.2)", "distance_to_the_next_valence_band_eV": 1.65}, "structure": {"cell": {"a": 5.169, "c": 5.252}, "sites": [["Li", "1a", 0, 0, 0], ["Pb", "1d", "1/3", "2/3", 0.5], ["Ga", "1e", "2/3", "1/3", 0], ["F", "6l", 0.3507, 0.0481, 0.7949]], "relaxed_in": "r²SCAN", "starting_structure": "a calculated one from the Alexandria database"}, "ground_state": {"method": "r²SCAN", "program": "dft", "energy_above_hull_meV_per_atom": 0, "magnetic_order": "none"}, "run_times": {"this_property": ["r²SCAN single point with band energies, 3 runs (9 atoms, 81 k-points): from 9 s (bands at 1 k-point) to 34 s (bands at 156 k-points) on 4 vCPUs (Intel Xeon), summing to 55 s.", "r²SCAN single point with band energies, 3 runs (9 atoms, 81 k-points): from 7 s (bands at 320 k-points) to 8 s (bands at 251 k-points) on 16 vCPUs (AMD EPYC), summing to 22 s.", "BoltzTraP2, band interpolation and Boltzmann transport (9 atoms, 2 bands, 432 irreducible k-points): 6 s on 4 vCPUs (Intel Xeon).", "Together these used 9.9 vCPU-minutes."]}}